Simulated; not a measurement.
{"formula": "Cs3NaU2S6", "space_group": "C2/m", "property": "relaxed structure and formation energy", "method": {"name": "r²SCAN+rVV10", "program": "dft", "known_error": "On compounds of Pa to Cm in our tests, with or without rVV10, it missed over 50 measured formation enthalpies by 0.07 to 0.08 eV per atom and 147 volumes by 2.2% on average. Its competing phases and elements may have used any of our builds. Put on one zero, their energies agreed within 0.13 meV per atom in nine of ten, but about one magnetic run in fifty ended in another state."}, "notes": ["A learned potential took the relaxation's first steps, and DFT finished it. No distortion of lower symmetry was looked for, except any that an order of spins or orbitals brings, so the crystal may be unstable against one.", "The values with spin–orbit coupling rest on a further run, with no atom moved and the spins started along c. All the others leave it out. With Pa to Cm we haven't tested the coupling's effect on the formation energy against measurement, and it can differ much between functionals and between programs.", "The hull is built from a list of measured and predicted phases of these elements, in the same method. Most of those were relaxed by a learned potential and then loosely by DFT, which in a few left the potential's cell as it was.", "In our tests the cohesive energies of Th to Cm missed by up to 1 eV per atom.", "A label such as Cs1 counts that element's sites, in the structure's order.", "The formation energy is relative to bcc Cs, bcc Na, α-U and orthorhombic S₈.", "Our list of phases has no other structure of this formula, so none was compared.", "A partly filled 5f shell has several states in r²SCAN, and a calculation can end in one that is up to 0.1 eV per atom above the lowest, with another gap and another ranking of the magnetic orders.", "The moments on uranium are the spins alone, without the orbital moment, which opposes the spin and is usually as large or larger. The real moments on uranium, and their order, may be quite different, or they may vanish.", "Uranium has no stable isotope, so this crystal is radioactive.", "Its two gaps alone don't show whether spin–orbit coupling has inverted the bands.", "r²SCAN+rVV10 can give a metal moments that are too large, or that the real one lacks, and can choose the wrong order."], "caution": "Some of these results are doubtful; see the notes after them.", "structure": {"cell": {"a": 7.146, "b": 12.382, "c": 8.334, "beta": 106.41}, "sites": [["Cs", "2a", 0, 0, 0], ["Cs", "4g", 0, 0.3439, 0], ["Na", "2d", 0, 0.5, 0.5], ["U", "4h", 0, 0.1672, 0.5], ["S", "4i", 0.2017, 0, 0.6804], ["S", "8j", 0.2427, 0.3191, 0.6865]], "relaxed_in": "r²SCAN+rVV10", "before_relaxation": {"source": "a calculated one from the Alexandria database", "space_group": "C2/m", "cell": {"a": 7.231, "b": 12.532, "c": 8.372, "beta": 106.56}, "sites": [["Cs", "2a", 0, 0, 0], ["Cs", "4g", 0, 0.3433, 0], ["Na", "2d", 0, 0.5, 0.5], ["U", "4h", 0, 0.1672, 0.5], ["S", "4i", 0.1982, 0, 0.6785], ["S", "8j", 0.2434, 0.3177, 0.684]]}}, "values": {"formation_energy_eV_per_atom": -1.721, "energy_above_hull_meV_per_atom": 0, "cohesive_energy_eV_per_atom": 4.55, "band_gap_eV": 0.0, "states_at_fermi_level_per_eV_per_atom": 0.16, "unenhanced_sommerfeld_coefficient_mJ_per_K2_per_mol_of_atoms": 0.37, "density_g_per_cm3": 5.12, "volume_Å3_per_atom": 29.47, "magnetic_order": "ferromagnetic", "kind_of_order_is_decided_in_this_method": false, "net_moment_μB_per_formula_unit": 4.0, "formation_energy_with_spin_orbit_eV_per_atom": -1.732, "band_gap_with_spin_orbit_eV": 0.14, "dimensions_of_bonding": 3, "is_polar": false, "nearest_neighbours_Å": {"U–S": 2.72, "Na–S": 2.93, "Cs–S": 3.37}, "neighbours": {"Cs1": "6 S (2 at 3.37 and 4 at 3.54 Å)", "Cs2": "6 S (2 at 3.40, 2 at 3.49 and 2 at 3.53 Å)", "Na": "6 S (2 at 2.93 and 4 at 2.99 Å) [NaS₆ octahedron, angles 82 to 98°]", "U": "6 S (2 at 2.72 and 4 at 2.73 Å) [US₆ octahedron, angles 81 to 94°]", "S1": "2 U at 2.72 Å, 1 Na at 2.93 Å and 3 Cs (1 at 3.37 and 2 at 3.49 Å)", "S2": "2 U at 2.73 Å, 1 Na at 2.99 Å and 3 Cs (1 at 3.40, 1 at 3.53 and 1 at 3.54 Å)"}, "shortest_distances_of_other_pairs_Å": {"Cs–Cs": 3.87}, "lowest_mixture_of_other_formulas": [{"formula": "Cs2US3", "space_group": "C2/m", "share_of_atoms": 0.75, "formation_energy_eV_per_atom": -1.681, "structure_is_by_analogy": true}, {"formula": "Na2US3", "space_group": "C2/m", "share_of_atoms": 0.25, "formation_energy_eV_per_atom": -1.694, "structure_is_from": "the Materials Project"}], "energy_above_that_mixture_meV_per_atom": -38}, "notes_on_the_results": {"notes": ["The states at the Fermi level are averaged over about 0.1 eV. Its bands overlap so little that this average may be what gives it most of them, so they and the Sommerfeld coefficient are only rough.", "Through its 6 S, Na shares edges with 6 U. Through its 6 S, U shares edges with 3 Na and 3 U. That count leaves out Cs.", "The relaxed crystal is itself among the listed phases, one from Alexandria.", "The magnetic order is undecided, since the states that were compared may fill their orbitals differently.", "Any gap is under 0.05 eV, as the valence and conduction bands touch or nearly do. r²SCAN puts the filled 5f levels of uranium too high and the empty ones too low, which can close a gap, and then makes its magnetic order unreliable.", "Its bands, in r²SCAN+rVV10, touch or overlap only slightly, and that functional can close a real gap."]}, "run_times": {"relaxation_and_ground_state": ["The learned potential PET-OMat, first guess at the structure, which DFT may not use (12 atoms): 6 s on 4 vCPUs (AMD EPYC).", "r²SCAN+rVV10 single point (12 atoms, 30 k-points, spin-polarised): 18 s on 4 vCPUs (AMD EPYC).", "r²SCAN+rVV10 single point, 17 runs: from 7 s (12 atoms, 100 k-points, light settings) to 2.1 min (24 atoms, 72 k-points, spin-polarised) on 16 vCPUs (Intel Xeon), summing to 10 min.", "r²SCAN+rVV10 relaxation, 3 runs (spin-polarised, 5 steps): from 3.3 min to 5.4 min (both of those: 24 atoms, 32 k-points) on 16 vCPUs (Intel Xeon), summing to 13 min.", "r²SCAN+rVV10 relaxation, 2 runs (24 atoms, 32 k-points, spin-polarised, 5 steps): 3.3 to 5.2 min each on 32 vCPUs (AMD EPYC).", "r²SCAN+rVV10 single point, 5 runs (spin-polarised): from 45 s (12 atoms, 144 k-points) to 7.0 min (24 atoms, 60 k-points) on 16 vCPUs (Intel Xeon), summing to 14 min.", "r²SCAN+rVV10 single point, 2 runs (24 atoms, 64 k-points, spin-polarised): 2.8 to 3.1 min each on 32 vCPUs.", "r²SCAN+rVV10 single point with band energies, 4 runs (12 atoms, 240 k-points, spin-polarised): from 58 s (bands at 82 k-points) to 2.4 min (bands at 30 k-points) on 16 vCPUs (Intel Xeon), summing to 6.5 min.", "r²SCAN+rVV10 single point with density of states (12 atoms, 4×4×4 k-mesh, 8×8×8 k-mesh for the density of states, spin-polarised): 46 s on 16 vCPUs (Intel Xeon).", "r²SCAN+rVV10+SOC single point with density of states (12 atoms, 4×4×4 k-mesh, 8×8×8 k-mesh for the density of states): 5.9 min on 16 vCPUs (Intel Xeon).", "r²SCAN+rVV10+SOC single point with band energies, 2 runs (12 atoms, 4×4×4 k-mesh): 26 s (with a search for the band edges over many further k-points) and 29 s (bands at 17 k-points) on 16 vCPUs (Intel Xeon).", "Together these used 21 vCPU-hours."]}}